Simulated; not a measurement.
{"formula": "K3Al2Sb3", "space_group": "Cmcm", "property": "relaxed structure and formation energy", "method": {"name": "r²SCAN+rVV10", "program": "dft"}, "notes": ["A learned potential took the relaxation's first steps, and DFT finished it. No distortion of lower symmetry was looked for, except any that an order of spins or orbitals brings, so the crystal may be unstable against one.", "The values with spin–orbit coupling rest on a further run, with no atom moved. All the others leave it out.", "The hull is built from a list of measured and predicted phases of these elements, in the same method. Most of those were relaxed by a learned potential and then loosely by DFT, which in a few left the potential's cell as it was.", "A label such as K1 counts that element's sites, in the structure's order.", "The formation energy is relative to bcc K, fcc Al and rhombohedral Sb.", "Without spin–orbit coupling, a narrow gap in r²SCAN+rVV10 of a compound of Sb, Te, Hg or Tl can be too wide as well as too narrow."], "structure": {"cell": {"a": 20.839, "b": 7.763, "c": 6.705}, "sites": [["K", "4c", 0, 0.1378, 0.25], ["K", "8g", 0.1794, 0.8251, 0.25], ["Al", "8e", 0.4179, 0, 0], ["Sb", "4c", 0, 0.6894, 0.25], ["Sb", "8g", 0.1507, 0.3091, 0.25]], "relaxed_in": "r²SCAN+rVV10", "before_relaxation": {"source": "a guess, made by putting other elements into another crystal's structure, and relaxing or resizing it with learned potentials", "space_group": "P2_1/m", "cell": {"a": 7.713, "b": 6.804, "c": 11.216, "beta": 109.76}, "sites": [["K", "2e", 0.0015, 0.25, 0.1392], ["K", "2e", 0.3628, 0.25, 0.8609], ["K", "2e", 0.8606, 0.25, 0.4988], ["Al", "4f", 0.4178, 0.5001, 0.336], ["Sb", "2e", 0.3143, 0.25, 0.5008], ["Sb", "2e", 0.5385, 0.25, 0.1993], ["Sb", "2e", 0.8398, 0.25, 0.7987]]}}, "values": {"formation_energy_eV_per_atom": -0.523, "energy_above_hull_meV_per_atom": 0, "cohesive_energy_eV_per_atom": 2.85, "band_gap_eV": 0.81, "gap_is_direct": true, "least_direct_gap_eV": 0.81, "density_g_per_cm3": 3.29, "volume_Å3_per_atom": 33.89, "magnetic_order": "none", "formation_energy_with_spin_orbit_eV_per_atom": -0.523, "band_gap_with_spin_orbit_eV": 0.81, "least_direct_gap_with_spin_orbit_eV": 0.81, "dimensions_of_bonding": 3, "is_polar": false, "nearest_neighbours_Å": {"Al–Sb": 2.65, "K–Sb": 3.41}, "neighbours": {"K1": "5 Sb (2 at 3.41, 1 at 3.48 and 2 at 3.61 Å), 4 Al at 3.69 Å and 4 K (2 at 3.98 and 2 at 4.46 Å) [1 more Sb at 4.28 Å]", "K2": "6 Sb at 3.54 to 4.05 Å, 2 Al at 3.65 Å and 3 K (2 at 4.31 and 1 at 4.46 Å)", "Al": "4 Sb (2 at 2.65 and 2 at 2.81 Å), 3 Al (2 at 3.35 and 1 at 3.42 Å) and 4 K (2 at 3.65 and 2 at 3.69 Å)", "Sb1": "4 Al at 2.81 Å and 5 K (1 at 3.48, 2 at 3.61 and 2 at 3.88 Å) [1 more K at 4.28 Å]", "Sb2": "2 Al at 2.65 Å (78° apart) and 6 K at 3.41 to 4.05 Å"}, "lowest_mixture_of_other_formulas": [{"formula": "K2Al2Sb3", "space_group": "P2_1/c", "share_of_atoms": 0.525, "formation_energy_eV_per_atom": -0.487, "structure_is_from": "the Materials Project"}, {"formula": "K3AlSb2", "space_group": "Ibam", "share_of_atoms": 0.45, "formation_energy_eV_per_atom": -0.564, "structure_is_from": "OQMD"}, {"formula": "Al", "share_of_atoms": 0.025}], "energy_above_that_mixture_meV_per_atom": -13}, "notes_on_the_results": {"notes": ["The crystal's relaxation began in space group P2_1/m with 16 atoms in the primitive cell, and ended within 0.03 Å of the higher symmetry of space group Cmcm.", "Another structure of this formula, one built by analogy with a form of K₃Al₂As₃, in space group P2_1/m, lies 3 meV per atom above the crystal, which counts as a tie, and has nearly the same volume.", "No moments survive from a start with parallel spins.", "The band gap is direct, at the zone-boundary point k = (1, 0, 0). Here k is in the reciprocal axes of the conventional cell."], "on_the_method": {"known_error": "On compounds with a large volume per atom in our tests, it missed measured formation enthalpies by 0.06 eV per atom and volumes by 1.7% on average. Its competing phases and elements may have used any of our builds. Put on one zero, their energies agreed within 0.13 meV per atom in nine of ten, but about one magnetic run in fifty ended in another state."}}, "run_times": {"relaxation_and_ground_state": ["The learned potential PET-MAD, first guess at the structure, which DFT may not use (16 atoms): 12 s on 4 vCPUs (Intel Xeon).", "r²SCAN+rVV10 single point, 2 runs (16 atoms): 22 s (18 k-points, spin-polarised) and 22 s (24 k-points) on 4 vCPUs (Intel Xeon).", "r²SCAN+rVV10 relaxation, 2 runs (16 atoms): 16 s (18 k-points, 7 steps) and 20 s (72 k-points, 2 steps) on 16 vCPUs (Intel Xeon).", "r²SCAN+rVV10 single point with band energies, 3 runs (16 atoms, 48 k-points): from 16 s (bands at 11 k-points) to 58 s (bands at 108 k-points) on 16 vCPUs (Intel Xeon), summing to 91 s.", "r²SCAN+rVV10+SOC single point with band energies (16 atoms, 24 k-points, bands at 12 k-points): 22 s on 16 vCPUs (Intel Xeon).", "Together these used 43 vCPU-minutes."]}}